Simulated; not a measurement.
{"formula": "RuPdAl2", "space_group": "P4/mmm", "property": "electric field gradients and quadrupole couplings", "method": {"name": "r²SCAN", "program": "our DFT code", "known_error": "In our tests on 74 crystals, 83 quadrupole couplings of various elements lay typically 10% from the measured ones, and within 25% four times in five, though small ones can be far off."}, "notes": ["The gradients are for atoms at rest. Vzz is the tensor's principal value of largest size. A coupling is the size of eQVzz/h, for the isotope's tabulated quadrupole moment Q (Stone, IAEA, INDC(NDS)-0833, 2021).", "The gradient at Pd is what is left of large parts that cancel. In our repeats of gradients over 0.3 × 10²¹ V/m² that passed our other checks, our DFT code's and VASP's sizes differed by over a quarter at 3 of 36 sites of Pd and 12 of 55 of Pt."], "caution": "Some of these results are doubtful; see the notes after them.", "structure": {"cell": {"a": 3.036, "c": 5.927}, "sites": [["Ru", "1a", 0, 0, 0], ["Pd", "1b", 0, 0, 0.5], ["Al", "2h", 0.5, 0.5, 0.2329]], "relaxed_in": "r²SCAN", "starting_structure": "a calculated one from the Alexandria database"}, "values": {"sites": {"Ru": {"Vzz_1e21_V_per_m2": 4.37, "asymmetry": 0.0, "isotope": "101Ru", "quadrupole_coupling_size_MHz": 48.6, "highest_NQR_line_MHz": 14.6}, "Pd": {"Vzz_1e21_V_per_m2": -6.57, "asymmetry": 0.0, "isotope": "105Pd", "quadrupole_coupling_size_MHz": 105, "highest_NQR_line_MHz": 31.4}, "Al": {"Vzz_1e21_V_per_m2": 0.65, "asymmetry": 0.0, "Vzz_axis": "along c (towards a neighbouring Al)", "isotope": "27Al", "quadrupole_coupling_size_MHz": 2.31, "highest_NQR_line_MHz": 0.693}}}, "ground_state": {"method": "r²SCAN", "program": "our DFT code", "energy_above_hull_meV_per_atom": 0, "magnetic_order": "none"}, "notes_on_the_results": {"notes": ["By Löwdin's projections, Al's p orbital along the axis of Vzz holds 0.70 electrons, and the two across it 0.73 each on average. These counts move charge from anions to cations, so they compare only between sites with like neighbours, and to about 0.03 electron. In our tests an imbalance of under 0.2 electron followed the gradient poorly.", "At Ru and Pd, a coarser mesh of k-points may change the gradient by up to a quarter, or by 0.04 × 10²¹ V/m² where it is small."]}, "run_times": {"this_property": ["Our DFT code, r²SCAN single point with electric field gradients (4 atoms, 17,576 k-points): 10 s on 16 vCPUs (AMD EPYC).", "Our DFT code, r²SCAN single point with electric field gradients (4 atoms, 7,056 k-points): 19 s on 4 vCPUs (AMD EPYC).", "Our DFT code, r²SCAN single point (4 atoms, 3,872 k-points): 9 s on 4 vCPUs (AMD EPYC).", "Together these used 4.5 vCPU-minutes."]}}